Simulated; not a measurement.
{"formula": "ZnS2", "space_group": "Pa-3", "property": "relaxed structure and ground state", "method": {"name": "HSEsol", "program": "dft", "in_general": "The crystal is relaxed with density functional theory in a plane-wave PAW code, using HSEsol, a hybrid of PBEsol with a quarter of exact exchange at short range, with spin. DFT starts from a learned potential's guess (PET-MAD or PET-OMat) where that lies near the starting structure, and from the starting structure too where the guess goes far. A few collinear magnetic orders are tried wherever a moment survives, and the relaxation keeps the starting symmetry unless such an order lowers it. All this is at 0 K, for perfectly ordered crystals, without zero-point energy, spin–orbit coupling, a Hubbard U or long-range dispersion forces. Here r²SCAN relaxes each crystal first and searches its magnetic orders. HSEsol then relaxes it again on a coarser k-mesh, and its energy is corrected to the usual mesh by the change that r²SCAN shows between the two. In HSE06, where we tested it, that leaves an error of about 2 meV per atom in an insulator, and up to 20 in a metal. Where both functionals give a crystal no moments and a gap of over 0.15 eV, and r²SCAN shows that the coarser mesh displaces its structure, that is corrected in the same way.", "caveats": ["HSEsol keeps HSE06's screening length, which HSE06's authors chose partly by its agreement with 13 solids' measured band gaps, and this crystal may have been among them."]}, "structure": {"cell": {"a": 5.892}, "sites": [["Zn", "4a", 0, 0, 0], ["S", "8c", 0.3993, 0.3993, 0.3993]], "relaxed_in": "HSEsol", "starting_structure": "a calculated one from the Materials Project", "before_relaxation": {"space_group": "Pa-3", "cell": {"a": 5.945}, "sites": [["Zn", "4a", 0, 0, 0], ["S", "8c", 0.3998, 0.3998, 0.3998]]}}, "values": {"volume_Å3_per_atom": 17.05, "density_g_per_cm3": 4.21, "formation_energy_eV_per_atom": -0.537, "band_gap_eV": 2.42, "least_direct_gap_eV": 2.72, "magnetic_order": "none"}, "notes_on_the_results": {"notes": ["Relaxed ZnS₂: space group Pa-3, 12 atoms in the primitive cell, 17.05 Å³ per atom, 4.21 g/cm³", "Neighbours: Zn has 6 S at 2.50 Å [ZnS₆ octahedron, angles 87 to 93°]. S has 1 S at 2.06 Å and 3 Zn at 2.50 Å.", "Formation energy: −0.537 eV per atom, from hcp Zn (space group P6_3/mmc) and orthorhombic S₈ (space group Fddd).", "Magnetism: no moments.", "r²SCAN had relaxed the crystal to 17.55 Å³ per atom.", "Band gap (HSEsol): 2.42 eV, indirect, from Γ to a point near k = (0.24, 0.24, 0.24). The least direct gap is 2.72 eV, at Γ. On this structure r²SCAN's gap is 1.83 eV, and its least direct gap is 1.95 eV. Here k is in the reciprocal axes of the conventional cell."]}, "run_times": {"this_calculation": ["r²SCAN single point, 4 runs (12 atoms): from 5 s to 8 s (both of those: 250 k-points) on 4 vCPUs, summing to 25 s.", "r²SCAN relaxation (12 atoms, 54 k-points, 5 steps): 10 s on 4 vCPUs (AMD EPYC).", "HSEsol relaxation (12 atoms, 32 k-points, 4 steps): 43 s on 16 vCPUs (AMD EPYC).", "r²SCAN single point with band energies, 3 runs (12 atoms, 54 k-points): from 4 s (bands at 9 k-points) to 6 s (bands at 7 k-points) on 4 vCPUs, summing to 15 s.", "HSEsol single point with band energies (12 atoms, 54 k-points, bands at 1 k-point): 21 s on 16 vCPUs (Intel Xeon).", "Together these used 20 vCPU-minutes."]}}